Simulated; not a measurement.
{"formula": "WMoS4", "space_group": "Cmm2", "property": "spin–orbit splittings at the band edges", "method": {"name": "r²SCAN with spin–orbit coupling", "program": "our DFT code", "known_error": "In our tests on 11 semiconductors with no atom heavier than tellurium, r²SCAN's split-off energies were typically 5% under the measured ones (in Carrier and Wei, arXiv:cond-mat/0403409), while its gaps are usually too narrow, and its spin splittings have had only one test against measurement (Sakano et al., arXiv:1205.3005)."}, "notes": ["The bands, and so the gap, were made self-consistent with spin–orbit coupling, with no atom moved.", "Coordinates of k are in the reciprocal axes of the conventional cell."], "caution": "The crystal's structure or ground state is in some doubt; see the notes after the results.", "structure": {"cell": {"a": 3.179, "b": 12.644, "c": 5.488}, "sites": [["W", "2a", 0, 0, 0], ["Mo", "2b", 0, 0.5, 0.4978], ["S", "4e", 0, 0.1233, 0.3318], ["S", "4e", 0, 0.3769, 0.833]], "relaxed_in": "r²SCAN+rVV10", "starting_structure": "a calculated one from the Open Quantum Materials Database"}, "values": {"r²SCAN_gap_without_the_coupling_eV": 1.09, "r²SCAN_gap_with_the_coupling_eV": 1.04, "valence_top_at": "zone-boundary point k = (0, 1, 0)", "conduction_bottom_at": "near k = (0.2, 0.01, 0.5)", "valence_spin_splitting_meV": 0, "valence_spin_splitting_coefficient_α_eV_Å": "under 0.05", "conduction_spin_splitting_meV": 67}, "measured": ["Measured on MoWS4 (alloy, P63/mmc): band gap 1.4 eV (photoluminescence at ambient conditions)."], "ground_state": {"method": "r²SCAN+rVV10", "program": "our DFT code", "energy_above_hull_meV_per_atom": 3, "magnetic_order": "none"}, "repeats": [{"of": "a study of the band edges with spin–orbit coupling", "report": ["VASP calculated the crystal again in r²SCAN with spin–orbit coupling, self-consistently and with no atom moved. VASP's levels were taken at the k-points of our DFT code's edges. The bands without the coupling are our DFT code's, and so is the finding of which levels have opposed spins.", "Band gap with the coupling: 1.05 eV, indirect, from the zone-boundary point k = (0, 1, 0) to a point near k = (0.2, 0.01, 0.5). Here k is in the reciprocal axes of the conventional cell.", "Without the coupling, neither edge is a threefold level that lies clear of the other bands, so no split-off energy is given.", "Spins at the valence edge: the band's two branches lie within 1 meV of each other. Near the zone-boundary point k = (0, 1, 0) they have no splitting that is linear in k, or one with a coefficient under 0.05 eV Å.", "Spins at the conduction edge: the band's two branches lie 67 meV apart. The edge is a valley away from the k-points at which time reversal makes them meet, so it has no linear coefficient."]}], "notes_on_the_results": {"notes": ["Without the coupling, neither edge is a threefold level that lies clear of the other bands, so no split-off energy is given.", "Spins at the valence edge: the band's two branches lie within 1 meV of each other. Near the zone-boundary point k = (0, 1, 0) they have no splitting that is linear in k, or one with a coefficient under 0.05 eV Å.", "Spins at the conduction edge: the band's two branches lie 67 meV apart, with their spins along [0 1 0]. The edge is a valley away from the k-points at which time reversal makes them meet, so it has no linear coefficient. Of such points the band comes nearest to the edge at the zone-boundary point k = (0, 0, 0.5), 252 meV higher, near which its branches part by 2αk, with α of 0.19 eV Å along [1 0 0], 0.08 along [0 1 0], and next to nothing at right angles to both.", "The remaining notes are on the crystal's structure and ground state.", "At its size, the gap in r²SCAN+rVV10 is typically 20 to 40% too narrow, by our tests, and can be under half the real one."]}, "run_times": {"this_property": ["Our DFT code, r²SCAN single point, 2 runs (6 atoms): 5 s (120 k-points) and 9 s (360 k-points) on 4 vCPUs (AMD EPYC).", "Our DFT code, r²SCAN single point with band energies, 3 runs (6 atoms, 120 k-points): from 6 s (bands at 35 k-points) to 8 s (bands at 29 k-points) on 4 vCPUs (AMD EPYC), summing to 22 s.", "Our DFT code, r²SCAN+SOC single point with band energies (6 atoms, 120 k-points, with a search for the band edges over many further k-points): 12 s on 16 vCPUs (AMD EPYC).", "Together these used 5.6 vCPU-minutes."]}}